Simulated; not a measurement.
{"formula": "TlCuOsO5", "space_group": "C2/c", "property": "Bader charges", "method": {"name": "r²SCAN+U (U = 3 eV on Cu), with Bader's analysis of the density", "program": "our DFT code", "known_error": "In our tests on over 100 crystals, our DFT code's and VASP's mean charges of an element differed by 0.01 e in the median, and by about 0.3 e at most, in perchlorates, where our DFT code's match a calculation with all the electrons."}, "notes": ["Sites are numbered by element in the order of the structure's list, and are given only where an element's atoms differ by 0.05 e or more.", "A Bader charge is not an oxidation state: in a salt it's usually smaller, and in an alloy it also counts how the atoms share the space.", "Our own script averages the atoms' charges, and gives any maximum of the density on a bond between two like atoms of a non-metal or metalloid to those atoms.", "Electrons between the atoms, as in an electride, count as an atom's unless the density has a maximum there.", "The values leave out spin–orbit coupling.", "The remaining notes are on the crystal's structure and ground state.", "r²SCAN+U can choose the wrong magnetic order, or give one to a crystal that really has none."], "caution": "The crystal's structure or ground state is in some doubt; see the notes after the results.", "structure": {"cell": {"a": 7.293, "b": 9.449, "c": 7.353, "beta": 120.21}, "sites": [["Tl", "4e", 0, 0.3221, 0.25], ["Cu", "4e", 0, 0.6937, 0.25], ["Os", "4a", 0, 0, 0], ["O", "4e", 0, 0.0549, 0.25], ["O", "8f", 0.0813, 0.1895, 0.5924], ["O", "8f", 0.2191, 0.4544, 0.878]], "relaxed_in": "r²SCAN+U (U = 3 eV on Cu)", "starting_structure": "a calculated one from the Alexandria database"}, "values": {"mean_charges_e": {"Tl": 1.12, "Cu": 1.08, "Os": 2.7, "O": -0.98}, "charges_of_unlike_sites_e": {"O1": -0.99, "O2": -1.01, "O3": -0.95}, "mean_basin_volumes_Å3": {"Tl": 22.7, "Cu": 12.2, "Os": 9.6, "O": 13.0}}, "ground_state": {"method": "r²SCAN+U", "program": "our DFT code", "energy_above_hull_meV_per_atom": 73, "magnetic_order": "antiferromagnetic"}, "notes_on_the_results": {"notes": ["The remaining notes are on the crystal's structure and ground state.", "The crystal comes out as a metal with its U, which suits insulators: a U favours moments, and an order of charges or orbitals that would open a gap can be missed."]}, "run_times": {"this_property": ["Our DFT code, r²SCAN+U single point with Bader charges (16 atoms, 504 k-points, spin-polarised): 3.7 min on 16 vCPUs (Intel Xeon)."]}}